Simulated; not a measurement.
{"series": "Zn on the Hf site of amorphous HfO₂ in a stack of amorphous HfO₂ on amorphous InGaZnO₄, by its depth at interface 1, amorphous InGaZnO₄ under amorphous HfO₂", "what_changes": "its depth, and with it the local bonds and strain, and the potential of any built-in field, which in a glass is an accident of this small cell", "about": "These values are gathered from the members' own records, and the series may have further members that aren't given here. A pair of members is compared in the methods that have both. The methods disagree on it if two put it in opposite orders, each by more than any stated margin, and it's otherwise too close to tell if one is within that margin. Signs are counted likewise. A percentage is null where the mean size is within the margin. Agreement between methods doesn't show that they're right.", "quantities": [{"quantity": "the level 0/−1, in eV over the valence edge of amorphous InGaZnO₄", "methods_and_checks": ["Plane-wave PAW DFT, with waves that fade out about a cutoff of 510 eV and end at 561, the one k-point (¼, ¼, ¼) and 0.01 eV of Gaussian smearing. The meta-GGA r²SCAN and the screened hybrid HSE06 each relaxed all the atoms, at a fixed lattice. Each cell is a periodic stack of 200 to 350 atoms or so, and a charge's images are corrected for in a model of layered dielectrics. Each charge has the lowest form that a search found near that site with the charge kept at the defect. Where a level lies outside the stack's gap, one of its charges is only metastable, and may lie several eV over a form that gives its carrier to the bands. A layer's band edges are calculated apart, in the same functional on a k-mesh, and lined up by the potential at its inner atoms. They are the bulk material's, and lack a thin layer's confinement, though a monolayer's are those of the lone sheet. A crystal's have r²SCAN's shift from spin–orbit coupling, which nothing else has, and a glass's lie in the tails of its bands. Against 10 measured levels of dangling bonds at Si and SiC under SiO₂, HSE06 was 0.58 eV off on average (28% of the gap). That failed our check, as it did no better between like cases than predicting no change. On Si its +1/0 levels were on average 0.31 eV too low (28%), and its 0/−1 levels 0.13 eV too high (12%). On SiC those of a C adatom over a second-layer C, which may not be the measured centre, were 2.01 eV too high (62%). Against 46 measured levels of main-group defects in bulk crystals, placed in the middle of such stacks' channels, HSE06 gave a value for 43, and was 0.13 eV off on average (7% of the gap). That missed our marks, but beat predicting no change between like cases. Against 24 measured levels of transition metals placed likewise, HSE06 was 0.18 eV off on average (13% of the gap). That passed our check. Against 9 measured levels in insulators, which are less surely assigned, HSE06 gave a value for 7, and was 0.54 eV off on average (8% of the insulator's calculated gap), mostly too low. That missed our marks, but beat predicting no change between like cases. Against 36 measured valence offsets at insulators, HSE06 was 0.73 eV off on average (36% of their size), mostly too low. That missed our marks, but beat predicting no change between like cases. HSE06's isotropic hyperfine couplings were a median of 22% from 9 measured ones. That missed our marks, but beat predicting no change between like cases."], "members": [{"member": "0.3 Å into the amorphous HfO₂ from interface 1, amorphous InGaZnO₄ under amorphous HfO₂ (at Hf147, which was bonded to six O)", "note": "In HSE06 these two charges are never the lowest together. In charge −1 the atoms ended in different forms in HSE06 and r²SCAN, so part of their difference is one of structure. In HSE06's charge 0 the stack's own anions have bonded to each other (O109–O242), which takes two holes. A level that makes such a bond may be the stack's own, and the search reaches it beside only some defects. A cell of twice the area moves HSE06's energy of charge 0 by +0.17 eV, −1 by +0.19 eV and −2 by +0.16 eV, so the values aren't converged to better than that. In a cell of twice the area, charge −1 and −2 relaxed to other bonds, which is part of its change there.", "HSE06": 2.24, "HISS": 2.88, "TASK": 1.06, "r²SCAN": 1.13}, {"member": "1.5 Å into the amorphous HfO₂ from interface 1, amorphous InGaZnO₄ under amorphous HfO₂ (at Hf143, which was bonded to six O)", "note": "In HSE06 these two charges are never the lowest together. In charge −1 and −2 the atoms ended in different forms in HSE06 and r²SCAN, so part of their difference is one of structure. In HSE06's charge 0 the stack's own anions have bonded to each other (O84–O198), which takes two holes. A level that makes such a bond may be the stack's own, and the search reaches it beside only some defects.", "HSE06": 2.62, "HISS": 3.36, "TASK": 1.22, "r²SCAN": 1.42}, {"member": "2.0 Å into the amorphous HfO₂ from interface 1, amorphous InGaZnO₄ under amorphous HfO₂ (at Hf178, which was bonded to seven O)", "note": "In HSE06 these two charges are never the lowest together. In HSE06 these atoms have left their sites in the clean stack, by up to 2.2 Å: in charge 0, −1 and −2, Zn57. The energies and levels of such a charge include that rearrangement. In HSE06's charge +2 and 0 the stack's own anions have bonded to each other (O88–O202 and O97–O193), which takes two holes. A level that makes such a bond may be the stack's own, and the search reaches it beside only some defects. In a cell of twice the area, charge 0 relaxed to other bonds, which is part of its change there. In HSE06's charge +2 and +1 the atoms that have moved or rebonded reach nearly or right across the cell, so that form may need its own periodic images. ", "HSE06": 2.54, "HISS": 3.07, "TASK": 1.38, "r²SCAN": 1.44}, {"member": "5.9 Å into the amorphous HfO₂ from interface 1, amorphous InGaZnO₄ under amorphous HfO₂ (at Hf177, which was bonded to seven O)", "note": "In HSE06 these two charges are never the lowest together. In HSE06's charge 0 the stack's own anions have bonded to each other (O232–O252), which takes two holes. A level that makes such a bond may be the stack's own, and the search reaches it beside only some defects.", "HSE06": 1.95, "HISS": 2.55, "TASK": 0.63, "r²SCAN": 0.85}], "agreement": {"margin": 0.05, "HISS against HSE06": {"on_each_member's_sign": {"agree": 4, "disagree": 0}, "on_each_pair's_order": {"agree": 6, "disagree": 0}, "mean_difference": 0.627, "mean_absolute_difference_as_percent_of_the_mean_size": 26.8, "mean_absolute_difference_in_changes_between_members_as_percent_of_their_mean_size": 29.0}, "TASK against HSE06": {"on_each_member's_sign": {"agree": 4, "disagree": 0}, "on_each_pair's_order": {"agree": 5, "disagree": 1}, "mean_difference": -1.27, "mean_absolute_difference_as_percent_of_the_mean_size": 54.1, "mean_absolute_difference_in_changes_between_members_as_percent_of_their_mean_size": 37.2}, "r²SCAN against HSE06": {"on_each_member's_sign": {"agree": 4, "disagree": 0}, "on_each_pair's_order": {"agree": 5, "disagree": 0, "too_close_to_tell": 1}, "mean_difference": -1.13, "mean_absolute_difference_as_percent_of_the_mean_size": 48.2, "mean_absolute_difference_in_changes_between_members_as_percent_of_their_mean_size": 13.4}}}, {"quantity": "the level 0/−2, in eV over the valence edge of amorphous InGaZnO₄", "methods_and_checks": ["Plane-wave PAW DFT, with waves that fade out about a cutoff of 510 eV and end at 561, the one k-point (¼, ¼, ¼) and 0.01 eV of Gaussian smearing. The meta-GGA r²SCAN and the screened hybrid HSE06 each relaxed all the atoms, at a fixed lattice. Each cell is a periodic stack of 200 to 350 atoms or so, and a charge's images are corrected for in a model of layered dielectrics. Each charge has the lowest form that a search found near that site with the charge kept at the defect. Where a level lies outside the stack's gap, one of its charges is only metastable, and may lie several eV over a form that gives its carrier to the bands. A layer's band edges are calculated apart, in the same functional on a k-mesh, and lined up by the potential at its inner atoms. They are the bulk material's, and lack a thin layer's confinement, though a monolayer's are those of the lone sheet. A crystal's have r²SCAN's shift from spin–orbit coupling, which nothing else has, and a glass's lie in the tails of its bands. Against 10 measured levels of dangling bonds at Si and SiC under SiO₂, HSE06 was 0.58 eV off on average (28% of the gap). That failed our check, as it did no better between like cases than predicting no change. On Si its +1/0 levels were on average 0.31 eV too low (28%), and its 0/−1 levels 0.13 eV too high (12%). On SiC those of a C adatom over a second-layer C, which may not be the measured centre, were 2.01 eV too high (62%). Against 46 measured levels of main-group defects in bulk crystals, placed in the middle of such stacks' channels, HSE06 gave a value for 43, and was 0.13 eV off on average (7% of the gap). That missed our marks, but beat predicting no change between like cases. Against 24 measured levels of transition metals placed likewise, HSE06 was 0.18 eV off on average (13% of the gap). That passed our check. Against 9 measured levels in insulators, which are less surely assigned, HSE06 gave a value for 7, and was 0.54 eV off on average (8% of the insulator's calculated gap), mostly too low. That missed our marks, but beat predicting no change between like cases. Against 36 measured valence offsets at insulators, HSE06 was 0.73 eV off on average (36% of their size), mostly too low. That missed our marks, but beat predicting no change between like cases. HSE06's isotropic hyperfine couplings were a median of 22% from 9 measured ones. That missed our marks, but beat predicting no change between like cases."], "members": [{"member": "0.3 Å into the amorphous HfO₂ from interface 1, amorphous InGaZnO₄ under amorphous HfO₂ (at Hf147, which was bonded to six O)", "note": "In charge −1 the atoms ended in different forms in HSE06 and r²SCAN, so part of their difference is one of structure. In HSE06's charge 0 the stack's own anions have bonded to each other (O109–O242), which takes two holes. A level that makes such a bond may be the stack's own, and the search reaches it beside only some defects. A cell of twice the area moves HSE06's energy of charge 0 by +0.17 eV, −1 by +0.19 eV and −2 by +0.16 eV, so the values aren't converged to better than that. In a cell of twice the area, charge −1 and −2 relaxed to other bonds, which is part of its change there.", "HSE06": 1.85, "HISS": 2.4, "TASK": 0.87, "r²SCAN": 0.94}, {"member": "1.5 Å into the amorphous HfO₂ from interface 1, amorphous InGaZnO₄ under amorphous HfO₂ (at Hf143, which was bonded to six O)", "note": "In charge −1 and −2 the atoms ended in different forms in HSE06 and r²SCAN, so part of their difference is one of structure. In HSE06's charge 0 the stack's own anions have bonded to each other (O84–O198), which takes two holes. A level that makes such a bond may be the stack's own, and the search reaches it beside only some defects.", "HSE06": 2.09, "HISS": 2.66, "TASK": 0.99, "r²SCAN": 1.09}, {"member": "2.0 Å into the amorphous HfO₂ from interface 1, amorphous InGaZnO₄ under amorphous HfO₂ (at Hf178, which was bonded to seven O)", "note": "In HSE06 these atoms have left their sites in the clean stack, by up to 2.2 Å: in charge 0, −1 and −2, Zn57. The energies and levels of such a charge include that rearrangement. In HSE06's charge +2 and 0 the stack's own anions have bonded to each other (O88–O202 and O97–O193), which takes two holes. A level that makes such a bond may be the stack's own, and the search reaches it beside only some defects. In a cell of twice the area, charge 0 relaxed to other bonds, which is part of its change there. In HSE06's charge +2 and +1 the atoms that have moved or rebonded reach nearly or right across the cell, so that form may need its own periodic images. ", "HSE06": 2.08, "HISS": 2.61, "TASK": 1.05, "r²SCAN": 1.16}, {"member": "5.9 Å into the amorphous HfO₂ from interface 1, amorphous InGaZnO₄ under amorphous HfO₂ (at Hf177, which was bonded to seven O)", "note": "In HSE06's charge 0 the stack's own anions have bonded to each other (O232–O252), which takes two holes. A level that makes such a bond may be the stack's own, and the search reaches it beside only some defects.", "HSE06": 1.63, "HISS": 2.16, "TASK": 0.61, "r²SCAN": 0.73}], "agreement": {"margin": 0.05, "HISS against HSE06": {"on_each_member's_sign": {"agree": 4, "disagree": 0}, "on_each_pair's_order": {"agree": 5, "disagree": 0, "too_close_to_tell": 1}, "mean_difference": 0.545, "mean_absolute_difference_as_percent_of_the_mean_size": 28.5, "mean_absolute_difference_in_changes_between_members_as_percent_of_their_mean_size": 8.7}, "TASK against HSE06": {"on_each_member's_sign": {"agree": 4, "disagree": 0}, "on_each_pair's_order": {"agree": 5, "disagree": 0, "too_close_to_tell": 1}, "mean_difference": -1.03, "mean_absolute_difference_as_percent_of_the_mean_size": 54.0, "mean_absolute_difference_in_changes_between_members_as_percent_of_their_mean_size": 23.0}, "r²SCAN against HSE06": {"on_each_member's_sign": {"agree": 4, "disagree": 0}, "on_each_pair's_order": {"agree": 5, "disagree": 0, "too_close_to_tell": 1}, "mean_difference": -0.932, "mean_absolute_difference_as_percent_of_the_mean_size": 48.8, "mean_absolute_difference_in_changes_between_members_as_percent_of_their_mean_size": 19.3}}}, {"quantity": "the level −1/−2, in eV over the valence edge of amorphous InGaZnO₄", "methods_and_checks": ["Plane-wave PAW DFT, with waves that fade out about a cutoff of 510 eV and end at 561, the one k-point (¼, ¼, ¼) and 0.01 eV of Gaussian smearing. The meta-GGA r²SCAN and the screened hybrid HSE06 each relaxed all the atoms, at a fixed lattice. Each cell is a periodic stack of 200 to 350 atoms or so, and a charge's images are corrected for in a model of layered dielectrics. Each charge has the lowest form that a search found near that site with the charge kept at the defect. Where a level lies outside the stack's gap, one of its charges is only metastable, and may lie several eV over a form that gives its carrier to the bands. A layer's band edges are calculated apart, in the same functional on a k-mesh, and lined up by the potential at its inner atoms. They are the bulk material's, and lack a thin layer's confinement, though a monolayer's are those of the lone sheet. A crystal's have r²SCAN's shift from spin–orbit coupling, which nothing else has, and a glass's lie in the tails of its bands. Against 10 measured levels of dangling bonds at Si and SiC under SiO₂, HSE06 was 0.58 eV off on average (28% of the gap). That failed our check, as it did no better between like cases than predicting no change. On Si its +1/0 levels were on average 0.31 eV too low (28%), and its 0/−1 levels 0.13 eV too high (12%). On SiC those of a C adatom over a second-layer C, which may not be the measured centre, were 2.01 eV too high (62%). Against 46 measured levels of main-group defects in bulk crystals, placed in the middle of such stacks' channels, HSE06 gave a value for 43, and was 0.13 eV off on average (7% of the gap). That missed our marks, but beat predicting no change between like cases. Against 24 measured levels of transition metals placed likewise, HSE06 was 0.18 eV off on average (13% of the gap). That passed our check. Against 9 measured levels in insulators, which are less surely assigned, HSE06 gave a value for 7, and was 0.54 eV off on average (8% of the insulator's calculated gap), mostly too low. That missed our marks, but beat predicting no change between like cases. Against 36 measured valence offsets at insulators, HSE06 was 0.73 eV off on average (36% of their size), mostly too low. That missed our marks, but beat predicting no change between like cases. HSE06's isotropic hyperfine couplings were a median of 22% from 9 measured ones. That missed our marks, but beat predicting no change between like cases."], "members": [{"member": "0.3 Å into the amorphous HfO₂ from interface 1, amorphous InGaZnO₄ under amorphous HfO₂ (at Hf147, which was bonded to six O)", "note": "In HSE06 these two charges are never the lowest together. In charge −1 the atoms ended in different forms in HSE06 and r²SCAN, so part of their difference is one of structure. In HSE06's charge 0 the stack's own anions have bonded to each other (O109–O242), which takes two holes. A level that makes such a bond may be the stack's own, and the search reaches it beside only some defects. A cell of twice the area moves HSE06's energy of charge 0 by +0.17 eV, −1 by +0.19 eV and −2 by +0.16 eV, so the values aren't converged to better than that. In a cell of twice the area, charge −1 and −2 relaxed to other bonds, which is part of its change there.", "HSE06": 1.46, "HISS": 1.92, "TASK": 0.69, "r²SCAN": 0.74}, {"member": "1.5 Å into the amorphous HfO₂ from interface 1, amorphous InGaZnO₄ under amorphous HfO₂ (at Hf143, which was bonded to six O)", "note": "In HSE06 these two charges are never the lowest together. In charge −1 and −2 the atoms ended in different forms in HSE06 and r²SCAN, so part of their difference is one of structure. In HSE06's charge 0 the stack's own anions have bonded to each other (O84–O198), which takes two holes. A level that makes such a bond may be the stack's own, and the search reaches it beside only some defects.", "HSE06": 1.56, "HISS": 1.95, "TASK": 0.75, "r²SCAN": 0.77}, {"member": "2.0 Å into the amorphous HfO₂ from interface 1, amorphous InGaZnO₄ under amorphous HfO₂ (at Hf178, which was bonded to seven O)", "note": "In HSE06 these two charges are never the lowest together. In HSE06 these atoms have left their sites in the clean stack, by up to 2.2 Å: in charge 0, −1 and −2, Zn57. The energies and levels of such a charge include that rearrangement. In HSE06's charge +2 and 0 the stack's own anions have bonded to each other (O88–O202 and O97–O193), which takes two holes. A level that makes such a bond may be the stack's own, and the search reaches it beside only some defects. In a cell of twice the area, charge 0 relaxed to other bonds, which is part of its change there. In HSE06's charge +2 and +1 the atoms that have moved or rebonded reach nearly or right across the cell, so that form may need its own periodic images. ", "HSE06": 1.63, "HISS": 2.15, "TASK": 0.72, "r²SCAN": 0.88}, {"member": "5.9 Å into the amorphous HfO₂ from interface 1, amorphous InGaZnO₄ under amorphous HfO₂ (at Hf177, which was bonded to seven O)", "note": "In HSE06 these two charges are never the lowest together. In HSE06's charge 0 the stack's own anions have bonded to each other (O232–O252), which takes two holes. A level that makes such a bond may be the stack's own, and the search reaches it beside only some defects.", "HSE06": 1.31, "HISS": 1.76, "TASK": 0.59, "r²SCAN": 0.61}], "agreement": {"margin": 0.05, "HISS against HSE06": {"on_each_member's_sign": {"agree": 4, "disagree": 0}, "on_each_pair's_order": {"agree": 5, "disagree": 0, "too_close_to_tell": 1}, "mean_difference": 0.455, "mean_absolute_difference_as_percent_of_the_mean_size": 30.5, "mean_absolute_difference_in_changes_between_members_as_percent_of_their_mean_size": 37.7}, "TASK against HSE06": {"on_each_member's_sign": {"agree": 4, "disagree": 0}, "on_each_pair's_order": {"agree": 4, "disagree": 0, "too_close_to_tell": 2}, "mean_difference": -0.802, "mean_absolute_difference_as_percent_of_the_mean_size": 53.9, "mean_absolute_difference_in_changes_between_members_as_percent_of_their_mean_size": 57.5}, "r²SCAN against HSE06": {"on_each_member's_sign": {"agree": 4, "disagree": 0}, "on_each_pair's_order": {"agree": 5, "disagree": 0, "too_close_to_tell": 1}, "mean_difference": -0.74, "mean_absolute_difference_as_percent_of_the_mean_size": 49.7, "mean_absolute_difference_in_changes_between_members_as_percent_of_their_mean_size": 28.3}}}, {"quantity": "the formation energy of charge 0, in eV, with atoms exchanged with their elements", "methods_and_checks": ["Plane-wave PAW DFT, with waves that fade out about a cutoff of 510 eV and end at 561, the one k-point (¼, ¼, ¼) and 0.01 eV of Gaussian smearing. The meta-GGA r²SCAN and the screened hybrid HSE06 each relaxed all the atoms, at a fixed lattice. Each cell is a periodic stack of 200 to 350 atoms or so, and a charge's images are corrected for in a model of layered dielectrics. Each charge has the lowest form that a search found near that site with the charge kept at the defect. Where a level lies outside the stack's gap, one of its charges is only metastable, and may lie several eV over a form that gives its carrier to the bands. A layer's band edges are calculated apart, in the same functional on a k-mesh, and lined up by the potential at its inner atoms. They are the bulk material's, and lack a thin layer's confinement, though a monolayer's are those of the lone sheet. A crystal's have r²SCAN's shift from spin–orbit coupling, which nothing else has, and a glass's lie in the tails of its bands. Against 10 measured levels of dangling bonds at Si and SiC under SiO₂, HSE06 was 0.58 eV off on average (28% of the gap). That failed our check, as it did no better between like cases than predicting no change. On Si its +1/0 levels were on average 0.31 eV too low (28%), and its 0/−1 levels 0.13 eV too high (12%). On SiC those of a C adatom over a second-layer C, which may not be the measured centre, were 2.01 eV too high (62%). Against 46 measured levels of main-group defects in bulk crystals, placed in the middle of such stacks' channels, HSE06 gave a value for 43, and was 0.13 eV off on average (7% of the gap). That missed our marks, but beat predicting no change between like cases. Against 24 measured levels of transition metals placed likewise, HSE06 was 0.18 eV off on average (13% of the gap). That passed our check. Against 9 measured levels in insulators, which are less surely assigned, HSE06 gave a value for 7, and was 0.54 eV off on average (8% of the insulator's calculated gap), mostly too low. That missed our marks, but beat predicting no change between like cases. Against 36 measured valence offsets at insulators, HSE06 was 0.73 eV off on average (36% of their size), mostly too low. That missed our marks, but beat predicting no change between like cases. HSE06's isotropic hyperfine couplings were a median of 22% from 9 measured ones. That missed our marks, but beat predicting no change between like cases."], "members": [{"member": "0.3 Å into the amorphous HfO₂ from interface 1, amorphous InGaZnO₄ under amorphous HfO₂ (at Hf147, which was bonded to six O)", "note": "In charge −1 the atoms ended in different forms in HSE06 and r²SCAN, so part of their difference is one of structure. In HSE06's charge 0 the stack's own anions have bonded to each other (O109–O242), which takes two holes. A level that makes such a bond may be the stack's own, and the search reaches it beside only some defects. A cell of twice the area moves HSE06's energy of charge 0 by +0.17 eV, −1 by +0.19 eV and −2 by +0.16 eV, so the values aren't converged to better than that. In a cell of twice the area, charge −1 and −2 relaxed to other bonds, which is part of its change there.", "HSE06": 8.26, "HISS": 8.55, "r²SCAN": 8.59}, {"member": "1.5 Å into the amorphous HfO₂ from interface 1, amorphous InGaZnO₄ under amorphous HfO₂ (at Hf143, which was bonded to six O)", "note": "In charge −1 and −2 the atoms ended in different forms in HSE06 and r²SCAN, so part of their difference is one of structure. In HSE06's charge 0 the stack's own anions have bonded to each other (O84–O198), which takes two holes. A level that makes such a bond may be the stack's own, and the search reaches it beside only some defects.", "HSE06": 8.62, "HISS": 8.99, "r²SCAN": 8.96}, {"member": "2.0 Å into the amorphous HfO₂ from interface 1, amorphous InGaZnO₄ under amorphous HfO₂ (at Hf178, which was bonded to seven O)", "note": "In HSE06 these atoms have left their sites in the clean stack, by up to 2.2 Å: in charge 0, −1 and −2, Zn57. The energies and levels of such a charge include that rearrangement. In HSE06's charge +2 and 0 the stack's own anions have bonded to each other (O88–O202 and O97–O193), which takes two holes. A level that makes such a bond may be the stack's own, and the search reaches it beside only some defects. In a cell of twice the area, charge 0 relaxed to other bonds, which is part of its change there. In HSE06's charge +2 and +1 the atoms that have moved or rebonded reach nearly or right across the cell, so that form may need its own periodic images. ", "HSE06": 8.23, "HISS": 8.59, "r²SCAN": 8.5}, {"member": "5.9 Å into the amorphous HfO₂ from interface 1, amorphous InGaZnO₄ under amorphous HfO₂ (at Hf177, which was bonded to seven O)", "note": "In HSE06's charge 0 the stack's own anions have bonded to each other (O232–O252), which takes two holes. A level that makes such a bond may be the stack's own, and the search reaches it beside only some defects.", "HSE06": 8.92, "HISS": 9.31, "r²SCAN": 9.12}], "agreement": {"margin": 0.05, "all methods": {"on_each_member's_sign": {"agree": 4, "disagree": 0}, "on_each_pair's_order": {"agree": 5, "disagree": 0, "too_close_to_tell": 1}}, "HISS against HSE06": {"on_each_member's_sign": {"agree": 4, "disagree": 0}, "on_each_pair's_order": {"agree": 5, "disagree": 0, "too_close_to_tell": 1}, "mean_difference": 0.353, "mean_absolute_difference_as_percent_of_the_mean_size": 4.1, "mean_absolute_difference_in_changes_between_members_as_percent_of_their_mean_size": 12.8}, "r²SCAN against HSE06": {"on_each_member's_sign": {"agree": 4, "disagree": 0}, "on_each_pair's_order": {"agree": 5, "disagree": 0, "too_close_to_tell": 1}, "mean_difference": 0.285, "mean_absolute_difference_as_percent_of_the_mean_size": 3.3, "mean_absolute_difference_in_changes_between_members_as_percent_of_their_mean_size": 19.8}}}, {"quantity": "the formation energy of charge −1, in eV, with atoms exchanged with their elements and the Fermi level at the valence edge of amorphous InGaZnO₄", "methods_and_checks": ["Plane-wave PAW DFT, with waves that fade out about a cutoff of 510 eV and end at 561, the one k-point (¼, ¼, ¼) and 0.01 eV of Gaussian smearing. The meta-GGA r²SCAN and the screened hybrid HSE06 each relaxed all the atoms, at a fixed lattice. Each cell is a periodic stack of 200 to 350 atoms or so, and a charge's images are corrected for in a model of layered dielectrics. Each charge has the lowest form that a search found near that site with the charge kept at the defect. Where a level lies outside the stack's gap, one of its charges is only metastable, and may lie several eV over a form that gives its carrier to the bands. A layer's band edges are calculated apart, in the same functional on a k-mesh, and lined up by the potential at its inner atoms. They are the bulk material's, and lack a thin layer's confinement, though a monolayer's are those of the lone sheet. A crystal's have r²SCAN's shift from spin–orbit coupling, which nothing else has, and a glass's lie in the tails of its bands. Against 10 measured levels of dangling bonds at Si and SiC under SiO₂, HSE06 was 0.58 eV off on average (28% of the gap). That failed our check, as it did no better between like cases than predicting no change. On Si its +1/0 levels were on average 0.31 eV too low (28%), and its 0/−1 levels 0.13 eV too high (12%). On SiC those of a C adatom over a second-layer C, which may not be the measured centre, were 2.01 eV too high (62%). Against 46 measured levels of main-group defects in bulk crystals, placed in the middle of such stacks' channels, HSE06 gave a value for 43, and was 0.13 eV off on average (7% of the gap). That missed our marks, but beat predicting no change between like cases. Against 24 measured levels of transition metals placed likewise, HSE06 was 0.18 eV off on average (13% of the gap). That passed our check. Against 9 measured levels in insulators, which are less surely assigned, HSE06 gave a value for 7, and was 0.54 eV off on average (8% of the insulator's calculated gap), mostly too low. That missed our marks, but beat predicting no change between like cases. Against 36 measured valence offsets at insulators, HSE06 was 0.73 eV off on average (36% of their size), mostly too low. That missed our marks, but beat predicting no change between like cases. HSE06's isotropic hyperfine couplings were a median of 22% from 9 measured ones. That missed our marks, but beat predicting no change between like cases."], "members": [{"member": "0.3 Å into the amorphous HfO₂ from interface 1, amorphous InGaZnO₄ under amorphous HfO₂ (at Hf147, which was bonded to six O)", "note": "In charge −1 the atoms ended in different forms in HSE06 and r²SCAN, so part of their difference is one of structure. In HSE06's charge 0 the stack's own anions have bonded to each other (O109–O242), which takes two holes. A level that makes such a bond may be the stack's own, and the search reaches it beside only some defects. A cell of twice the area moves HSE06's energy of charge 0 by +0.17 eV, −1 by +0.19 eV and −2 by +0.16 eV, so the values aren't converged to better than that. In a cell of twice the area, charge −1 and −2 relaxed to other bonds, which is part of its change there.", "HSE06": 10.51, "HISS": 11.43, "r²SCAN": 9.72}, {"member": "1.5 Å into the amorphous HfO₂ from interface 1, amorphous InGaZnO₄ under amorphous HfO₂ (at Hf143, which was bonded to six O)", "note": "In charge −1 and −2 the atoms ended in different forms in HSE06 and r²SCAN, so part of their difference is one of structure. In HSE06's charge 0 the stack's own anions have bonded to each other (O84–O198), which takes two holes. A level that makes such a bond may be the stack's own, and the search reaches it beside only some defects.", "HSE06": 11.24, "HISS": 12.35, "r²SCAN": 10.39}, {"member": "2.0 Å into the amorphous HfO₂ from interface 1, amorphous InGaZnO₄ under amorphous HfO₂ (at Hf178, which was bonded to seven O)", "note": "In HSE06 these atoms have left their sites in the clean stack, by up to 2.2 Å: in charge 0, −1 and −2, Zn57. The energies and levels of such a charge include that rearrangement. In HSE06's charge +2 and 0 the stack's own anions have bonded to each other (O88–O202 and O97–O193), which takes two holes. A level that makes such a bond may be the stack's own, and the search reaches it beside only some defects. In a cell of twice the area, charge 0 relaxed to other bonds, which is part of its change there. In HSE06's charge +2 and +1 the atoms that have moved or rebonded reach nearly or right across the cell, so that form may need its own periodic images. ", "HSE06": 10.76, "HISS": 11.66, "r²SCAN": 9.94}, {"member": "5.9 Å into the amorphous HfO₂ from interface 1, amorphous InGaZnO₄ under amorphous HfO₂ (at Hf177, which was bonded to seven O)", "note": "In HSE06's charge 0 the stack's own anions have bonded to each other (O232–O252), which takes two holes. A level that makes such a bond may be the stack's own, and the search reaches it beside only some defects.", "HSE06": 10.87, "HISS": 11.86, "r²SCAN": 9.97}], "agreement": {"margin": 0.05, "all methods": {"on_each_member's_sign": {"agree": 4, "disagree": 0}, "on_each_pair's_order": {"agree": 5, "disagree": 0, "too_close_to_tell": 1}}, "HISS against HSE06": {"on_each_member's_sign": {"agree": 4, "disagree": 0}, "on_each_pair's_order": {"agree": 6, "disagree": 0}, "mean_difference": 0.98, "mean_absolute_difference_as_percent_of_the_mean_size": 9.0, "mean_absolute_difference_in_changes_between_members_as_percent_of_their_mean_size": 30.4}, "r²SCAN against HSE06": {"on_each_member's_sign": {"agree": 4, "disagree": 0}, "on_each_pair's_order": {"agree": 5, "disagree": 0, "too_close_to_tell": 1}, "mean_difference": -0.84, "mean_absolute_difference_as_percent_of_the_mean_size": 7.7, "mean_absolute_difference_in_changes_between_members_as_percent_of_their_mean_size": 15.7}}}, {"quantity": "the formation energy of charge −2, in eV, with atoms exchanged with their elements and the Fermi level at the valence edge of amorphous InGaZnO₄", "methods_and_checks": ["Plane-wave PAW DFT, with waves that fade out about a cutoff of 510 eV and end at 561, the one k-point (¼, ¼, ¼) and 0.01 eV of Gaussian smearing. The meta-GGA r²SCAN and the screened hybrid HSE06 each relaxed all the atoms, at a fixed lattice. Each cell is a periodic stack of 200 to 350 atoms or so, and a charge's images are corrected for in a model of layered dielectrics. Each charge has the lowest form that a search found near that site with the charge kept at the defect. Where a level lies outside the stack's gap, one of its charges is only metastable, and may lie several eV over a form that gives its carrier to the bands. A layer's band edges are calculated apart, in the same functional on a k-mesh, and lined up by the potential at its inner atoms. They are the bulk material's, and lack a thin layer's confinement, though a monolayer's are those of the lone sheet. A crystal's have r²SCAN's shift from spin–orbit coupling, which nothing else has, and a glass's lie in the tails of its bands. Against 10 measured levels of dangling bonds at Si and SiC under SiO₂, HSE06 was 0.58 eV off on average (28% of the gap). That failed our check, as it did no better between like cases than predicting no change. On Si its +1/0 levels were on average 0.31 eV too low (28%), and its 0/−1 levels 0.13 eV too high (12%). On SiC those of a C adatom over a second-layer C, which may not be the measured centre, were 2.01 eV too high (62%). Against 46 measured levels of main-group defects in bulk crystals, placed in the middle of such stacks' channels, HSE06 gave a value for 43, and was 0.13 eV off on average (7% of the gap). That missed our marks, but beat predicting no change between like cases. Against 24 measured levels of transition metals placed likewise, HSE06 was 0.18 eV off on average (13% of the gap). That passed our check. Against 9 measured levels in insulators, which are less surely assigned, HSE06 gave a value for 7, and was 0.54 eV off on average (8% of the insulator's calculated gap), mostly too low. That missed our marks, but beat predicting no change between like cases. Against 36 measured valence offsets at insulators, HSE06 was 0.73 eV off on average (36% of their size), mostly too low. That missed our marks, but beat predicting no change between like cases. HSE06's isotropic hyperfine couplings were a median of 22% from 9 measured ones. That missed our marks, but beat predicting no change between like cases."], "members": [{"member": "0.3 Å into the amorphous HfO₂ from interface 1, amorphous InGaZnO₄ under amorphous HfO₂ (at Hf147, which was bonded to six O)", "note": "In charge −1 the atoms ended in different forms in HSE06 and r²SCAN, so part of their difference is one of structure. In HSE06's charge 0 the stack's own anions have bonded to each other (O109–O242), which takes two holes. A level that makes such a bond may be the stack's own, and the search reaches it beside only some defects. A cell of twice the area moves HSE06's energy of charge 0 by +0.17 eV, −1 by +0.19 eV and −2 by +0.16 eV, so the values aren't converged to better than that. In a cell of twice the area, charge −1 and −2 relaxed to other bonds, which is part of its change there.", "HSE06": 11.97, "HISS": 13.35, "r²SCAN": 10.46}, {"member": "1.5 Å into the amorphous HfO₂ from interface 1, amorphous InGaZnO₄ under amorphous HfO₂ (at Hf143, which was bonded to six O)", "note": "In charge −1 and −2 the atoms ended in different forms in HSE06 and r²SCAN, so part of their difference is one of structure. In HSE06's charge 0 the stack's own anions have bonded to each other (O84–O198), which takes two holes. A level that makes such a bond may be the stack's own, and the search reaches it beside only some defects.", "HSE06": 12.79, "HISS": 14.3, "r²SCAN": 11.15}, {"member": "2.0 Å into the amorphous HfO₂ from interface 1, amorphous InGaZnO₄ under amorphous HfO₂ (at Hf178, which was bonded to seven O)", "note": "In HSE06 these atoms have left their sites in the clean stack, by up to 2.2 Å: in charge 0, −1 and −2, Zn57. The energies and levels of such a charge include that rearrangement. In HSE06's charge +2 and 0 the stack's own anions have bonded to each other (O88–O202 and O97–O193), which takes two holes. A level that makes such a bond may be the stack's own, and the search reaches it beside only some defects. In a cell of twice the area, charge 0 relaxed to other bonds, which is part of its change there. In HSE06's charge +2 and +1 the atoms that have moved or rebonded reach nearly or right across the cell, so that form may need its own periodic images. ", "HSE06": 12.39, "HISS": 13.81, "r²SCAN": 10.82}, {"member": "5.9 Å into the amorphous HfO₂ from interface 1, amorphous InGaZnO₄ under amorphous HfO₂ (at Hf177, which was bonded to seven O)", "note": "In HSE06's charge 0 the stack's own anions have bonded to each other (O232–O252), which takes two holes. A level that makes such a bond may be the stack's own, and the search reaches it beside only some defects.", "HSE06": 12.17, "HISS": 13.63, "r²SCAN": 10.58}], "agreement": {"margin": 0.05, "all methods": {"on_each_member's_sign": {"agree": 4, "disagree": 0}, "on_each_pair's_order": {"agree": 6, "disagree": 0}}, "HISS against HSE06": {"on_each_member's_sign": {"agree": 4, "disagree": 0}, "on_each_pair's_order": {"agree": 6, "disagree": 0}, "mean_difference": 1.44, "mean_absolute_difference_as_percent_of_the_mean_size": 11.7, "mean_absolute_difference_in_changes_between_members_as_percent_of_their_mean_size": 16.0}, "r²SCAN against HSE06": {"on_each_member's_sign": {"agree": 4, "disagree": 0}, "on_each_pair's_order": {"agree": 6, "disagree": 0}, "mean_difference": -1.58, "mean_absolute_difference_as_percent_of_the_mean_size": 12.8, "mean_absolute_difference_in_changes_between_members_as_percent_of_their_mean_size": 15.3}}}]}